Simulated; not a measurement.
{"material": "amorphous SiO₂/largely crystalline HfO₂ with an oxide layer of 75% W and 25% Ce", "family": "dipole layers between amorphous silica and largely crystalline hafnia", "design": {"dopant": "W", "codopant": "Ce", "share": 25}, "added_cations_1e14_per_cm2": {"Ce": 1.81, "W": 5.44}, "method": "Learned potentials made this structure. NEP89 quenched the two films, and PET-MAD relaxed them, and then, with every mass set to 25 u, melted the middle of the stack at 5000 K, held it at 3200 K for 4.5 ps, cooled it to 1400 K in 9 ps and then to 100 K, and relaxed it. r²SCAN at 500 eV (PAW, Γ point, dipole correction) then relaxed it for up to 12 steps, towards 0.12 eV/Å. Atoms tagged 0 stayed where the potentials put them, and those tagged 2 moved as one body. The undoped stacks' and crystalline oxides' values were calculated beforehand in the DFT code, with the same PAW files. A threshold shift is the vacuum step of a blank, which is the same stack with a layer of HfO₂, less this stack's.", "check_against_measurements": "This method missed its check: for six elements, differences between mean shifts were 0.32 V off, where 0.25 was allowed and predicting no change gives 0.44. That supports a large change's direction, and not its size. The other quantities are unchecked. No measured shift was compared for Ce. No measured shift was compared for W.", "limits": "There is no silicon channel, gate metal or fixed charge, and the layer was put at the interface by hand. The potentials have no explicit long-range electrostatics. PET-MAD's energies favour large dipoles more than r²SCAN's do, so it probably exaggerates differences between layers. The slab's free faces can set its gap. The melt's height is fixed by an assumed volume for each oxide, which the added thickness mostly repeats.", "note": "This is one small glass. Its step scatters from glass to glass by 0.6 to 1.2 V, depending on the layer, so only the mean of many is a prediction. A state's shares are as the DFT code divides it among the atoms, and another division would give other shares.", "zero_of_the_shifts": "The blank only adds HfO₂ to HfO₂, which should shift nothing, yet its vacuum step lies 0.26 ± 0.05 V from that of the stack with no layer, for an unknown cause. So the zero of these shifts is unsure by about that much, and those from the blank were mostly more negative than the measured ones.", "threshold_shift_of_all_cells_V": {"mean": -0.38, "standard_error": 0.066, "cells": 123, "mean_from_the_stack_with_no_layer": -0.108}, "r2SCAN": {"vacuum_step_hafnia_less_silica_eV": -1.923, "slab_gap_eV": 1.567, "highest_filled_state_shares": {"O": 0.94, "Si": 0.0, "Hf": 0.05, "Ce": 0.0, "W": 0.0}, "lowest_empty_state_shares": {"O": 0.05, "Si": 0.0, "Hf": 0.0, "Ce": 0.95, "W": 0.0}, "threshold_shift_V": 0.558, "largest_force_left_eV_per_angstrom": 0.092, "dopants": {"Ce": {"effective_coordination_number": 5.76, "oxygen_bond_angstrom": 2.264, "share_of_its_oxygens_on_Si": 0.21, "share_of_its_oxygens_on_Hf": 0.64}, "W": {"effective_coordination_number": 4.2, "oxygen_bond_angstrom": 1.817, "share_of_its_oxygens_on_Si": 0.0, "share_of_its_oxygens_on_Hf": 0.67}}, "Si_O_Si_bridges": 47, "oxygens_on_one_Si": 2, "O_O_bonds": 0}, "structure_from_the_learned_potentials": {"cell_angstrom": [10.5, 10.5, 31.0], "elements": "O O O O O Si Si O Si Si Si Si O O O O O O Si O O O Si O Si Si O Si Si O O O O O O Si O O O O Si O O O O Si Si Si O O O Si Si Si O O O O O O O Si O O O Si O O Si Si O O Hf O O O Hf Hf O O O O Hf O O Hf O O Hf O Hf O O O Hf O O O O O Hf Hf O O O O O O O Hf O O O O O O O Hf Hf Hf Hf O O O O O Hf O O Hf Hf O O Hf Hf O O Hf Hf O Hf Hf O O O O O O O O Ce O O O Ce O W O W O O O O W O W O O W O O O W O", "tags": "000111011101001011000011101100111010001100010100101011000010011110001111122112112121112111222211122221122222211211121122211122222212112112111221111111111111111111111111111111", "positions_angstrom": [[0.65, 7.372, 8.86], [7.923, 1.244, 9.088], [8.606, 9.774, 6.076], [2.471, 3.019, 13.167], [2.891, 10.107, 11.194], [8.031, 6.579, 10.201], [7.054, 9.508, 6.518], [6.906, 6.455, 11.362], [8.22, 2.782, 9.39], [5.682, 5.549, 11.92], [3.577, 5.791, 7.45], [3.542, 9.762, 12.651], [9.646, 9.429, 8.383], [1.666, 3.479, 5.524], [8.903, 7.923, 10.354], [0.365, 2.667, 7.622], [0.56, 4.157, 11.938], [2.597, 6.111, 11.576], [6.63, 6.561, 7.254], [2.725, 1.775, 7.145], [2.504, 6.864, 6.851], [7.392, 6.573, 8.698], [3.635, 1.938, 13.546], [1.155, 1.524, 11.464], [7.166, 3.119, 12.059], [6.426, 0.661, 8.826], [5.654, 0.521, 10.207], [9.613, 4.106, 11.284], [10.016, 9.482, 6.815], [9.395, 3.806, 5.751], [9.629, 2.931, 10.153], [9.128, 5.417, 10.488], [5.171, 9.898, 12.487], [0.58, 0.2, 6.632], [6.983, 1.524, 12.351], [1.262, 1.297, 7.635], [8.175, 3.65, 8.064], [7.003, 2.709, 5.824], [7.062, 3.298, 10.425], [4.806, 5.167, 10.611], [0.353, 3.848, 6.475], [1.536, 0.612, 9.063], [5.041, 6.431, 7.542], [4.509, 1.888, 12.172], [3.737, 4.37, 6.705], [3.18, 6.704, 13.003], [5.783, 1.675, 6.134], [3.136, 2.977, 6.14], [8.623, 3.661, 12.479], [4.432, 2.27, 5.407], [3.101, 0.404, 13.741], [7.929, 3.869, 6.477], [3.205, 5.108, 10.422], [1.496, 0.18, 10.611], [6.676, 9.743, 8.091], [6.801, 7.912, 6.348], [5.627, 1.62, 7.768], [6.175, 0.134, 5.692], [4.759, 6.303, 13.009], [0.434, 5.36, 7.092], [0.163, 8.031, 6.398], [10.196, 8.512, 9.594], [0.444, 9.45, 10.682], [6.126, 4.181, 12.679], [3.073, 8.307, 13.082], [0.928, 6.899, 7.304], [2.892, 5.455, 8.882], [7.207, 5.324, 6.367], [5.639, 0.785, 11.793], [1.691, 3.024, 11.752], [2.654, 3.589, 10.588], [9.502, 4.788, 17.282], [0.576, 7.28, 20.345], [1.53, 0.116, 23.58], [10.274, 8.221, 25.591], [9.076, 2.822, 15.046], [4.182, 8.026, 20.434], [3.278, 1.532, 24.064], [4.614, 6.101, 19.747], [10.032, 4.089, 21.281], [6.779, 0.163, 25.535], [3.501, 4.119, 21.422], [10.276, 6.781, 24.067], [1.182, 0.21, 19.411], [2.914, 10.456, 17.203], [8.717, 6.899, 17.999], [5.026, 7.896, 23.777], [4.293, 2.61, 14.842], [0.148, 4.106, 18.978], [9.576, 7.163, 16.134], [5.027, 9.369, 25.166], [8.538, 5.367, 23.581], [3.277, 0.163, 25.537], [8.524, 7.893, 23.779], [1.379, 9.259, 17.962], [2.29, 8.124, 19.533], [5.275, 3.789, 19.501], [6.773, 8.222, 25.593], [5.026, 2.647, 23.774], [6.778, 5.412, 25.536], [5.027, 4.118, 25.164], [5.229, 5.15, 21.487], [6.711, 6.607, 21.969], [10.28, 5.412, 25.541], [3.277, 5.414, 25.538], [3.278, 8.223, 25.591], [8.538, 0.116, 23.581], [1.529, 5.366, 23.582], [10.279, 0.161, 25.538], [1.567, 3.632, 21.73], [10.409, 9.2, 21.368], [8.527, 2.644, 23.778], [10.116, 6.661, 22.01], [3.293, 9.591, 21.422], [9.064, 2.732, 19.283], [1.526, 7.894, 23.78], [1.728, 3.005, 19.843], [3.198, 4.475, 19.195], [3.275, 6.783, 24.066], [6.774, 6.783, 24.067], [1.527, 9.368, 25.166], [7.427, 5.467, 19.296], [0.005, 2.425, 17.496], [7.986, 1.245, 17.19], [5.032, 0.12, 23.58], [10.279, 2.972, 25.588], [8.527, 9.367, 25.166], [6.775, 2.973, 25.59], [1.53, 2.644, 23.777], [1.529, 4.118, 25.166], [8.43, 5.747, 21.246], [3.279, 2.972, 25.59], [7.128, 4.101, 21.538], [8.283, 9.348, 21.182], [6.776, 1.534, 24.065], [1.767, 4.597, 17.704], [0.116, 1.638, 21.94], [8.53, 4.118, 25.165], [4.884, 0.416, 21.488], [5.696, 0.109, 16.98], [1.45, 0.105, 21.338], [10.278, 1.531, 24.064], [5.028, 5.368, 23.58], [3.716, 6.809, 21.95], [8.347, 7.743, 20.192], [1.626, 8.055, 16.262], [10.259, 10.288, 17.237], [0.244, 7.891, 13.725], [4.303, 5.161, 17.403], [10.404, 8.002, 18.555], [3.085, 4.154, 15.735], [1.642, 5.456, 20.262], [5.97, 9.261, 21.022], [9.773, 5.87, 19.523], [8.484, 2.417, 21.258], [2.448, 6.136, 14.352], [6.038, 4.879, 18.177], [6.703, 1.284, 21.937], [4.293, 0.905, 17.748], [4.799, 8.502, 18.413], [1.417, 2.91, 15.526], [3.838, 2.611, 17.517], [4.565, 0.826, 19.503], [6.071, 8.508, 17.115], [3.064, 1.537, 21.967], [9.34, 1.039, 18.152], [6.59, 6.644, 17.317], [7.817, 8.796, 17.556], [0.599, 7.038, 15.146], [6.741, 3.78, 17.096], [5.564, 8.398, 15.485], [0.185, 5.159, 14.929], [10.254, 3.649, 15.926], [8.612, 0.256, 19.83]]}, "structure_after_r2SCAN": {"cell_angstrom": [10.5, 10.5, 31.0], "elements": "O O O O O Si Si O Si Si Si Si O O O O O O Si O O O Si O Si Si O Si Si O O O O O O Si O O O O Si O O O O Si Si Si O O O Si Si Si O O O O O O O Si O O O Si O O Si Si O O Hf O O O Hf Hf O O O O Hf O O Hf O O Hf O Hf O O O Hf O O O O O Hf Hf O O O O O O O Hf O O O O O O O Hf Hf Hf Hf O O O O O Hf O O Hf Hf O O Hf Hf O O Hf Hf O Hf Hf O O O O O O O O Ce O O O Ce O W O W O O O O W O W O O W O O O W O", "tags": "000111011101001011000011101100111010001100010100101011000010011110001111122112112121112111222211122221122222211211121122211122222212112112111221111111111111111111111111111111", "positions_angstrom": [[0.65, 7.372, 8.86], [7.923, 1.244, 9.088], [8.606, 9.774, 6.076], [2.457, 2.969, 13.186], [2.872, 10.045, 11.171], [8.021, 6.565, 10.203], [7.054, 9.508, 6.518], [6.885, 6.433, 11.355], [8.219, 2.78, 9.387], [5.67, 5.516, 11.911], [3.577, 5.791, 7.45], [3.505, 9.676, 12.625], [9.646, 9.429, 8.383], [1.666, 3.479, 5.524], [8.895, 7.908, 10.355], [0.365, 2.667, 7.622], [0.54, 4.122, 11.975], [2.579, 6.065, 11.565], [6.63, 6.561, 7.254], [2.725, 1.775, 7.145], [2.504, 6.864, 6.851], [7.392, 6.573, 8.698], [3.588, 1.836, 13.538], [1.156, 1.491, 11.479], [7.15, 3.084, 12.058], [6.426, 0.661, 8.826], [5.647, 0.501, 10.205], [9.599, 4.088, 11.297], [10.016, 9.482, 6.815], [9.395, 3.806, 5.751], [9.626, 2.925, 10.157], [9.114, 5.402, 10.509], [5.138, 9.834, 12.473], [0.58, 0.2, 6.632], [6.942, 1.494, 12.356], [1.262, 1.297, 7.635], [8.175, 3.65, 8.064], [7.003, 2.709, 5.824], [7.06, 3.283, 10.427], [4.795, 5.112, 10.61], [0.353, 3.848, 6.475], [1.536, 0.612, 9.063], [5.041, 6.431, 7.542], [4.463, 1.818, 12.172], [3.737, 4.37, 6.705], [3.155, 6.625, 13.002], [5.783, 1.675, 6.134], [3.136, 2.977, 6.14], [8.607, 3.621, 12.487], [4.432, 2.27, 5.407], [3.047, 0.311, 13.718], [7.929, 3.869, 6.477], [3.196, 5.075, 10.412], [1.484, 0.158, 10.603], [6.676, 9.743, 8.091], [6.801, 7.912, 6.348], [5.627, 1.62, 7.768], [6.175, 0.134, 5.692], [4.744, 6.276, 12.992], [0.434, 5.36, 7.092], [0.163, 8.031, 6.398], [10.184, 8.502, 9.591], [0.422, 9.442, 10.682], [6.111, 4.149, 12.677], [3.017, 8.231, 13.091], [0.928, 6.899, 7.304], [2.892, 5.455, 8.882], [7.207, 5.324, 6.367], [5.613, 0.733, 11.792], [1.672, 2.996, 11.761], [2.629, 3.562, 10.594], [9.451, 4.182, 17.301], [0.55, 6.598, 20.388], [1.453, -0.559, 23.61], [10.198, 7.546, 25.62], [9.099, 2.427, 14.965], [4.113, 7.405, 20.468], [3.2, 0.858, 24.094], [4.551, 5.506, 19.763], [9.983, 3.438, 21.289], [6.702, -0.512, 25.565], [3.446, 3.458, 21.388], [10.198, 6.106, 24.097], [1.039, -0.374, 19.477], [2.782, 9.941, 17.288], [8.615, 6.374, 18.075], [4.949, 7.221, 23.806], [4.235, 2.477, 14.859], [0.067, 3.511, 19.019], [9.496, 6.591, 16.204], [4.95, 8.694, 25.195], [8.461, 4.692, 23.611], [3.2, -0.512, 25.566], [8.447, 7.218, 23.809], [1.293, 8.69, 18.058], [2.214, 7.542, 19.593], [5.243, 3.231, 19.467], [6.696, 7.547, 25.623], [4.949, 1.972, 23.803], [6.701, 4.737, 25.566], [4.95, 3.443, 25.194], [5.139, 4.526, 21.491], [6.627, 5.969, 21.998], [10.203, 4.737, 25.57], [3.2, 4.739, 25.568], [3.201, 7.548, 25.621], [8.461, -0.559, 23.611], [1.452, 4.691, 23.611], [10.202, -0.514, 25.568], [1.547, 2.907, 21.735], [10.333, 8.566, 21.436], [8.45, 1.969, 23.808], [10.038, 6.023, 22.033], [3.216, 8.973, 21.483], [9.012, 2.114, 19.288], [1.449, 7.219, 23.81], [1.647, 2.362, 19.827], [3.144, 3.807, 19.164], [3.198, 6.108, 24.096], [6.697, 6.108, 24.097], [1.45, 8.693, 25.196], [7.378, 4.871, 19.309], [-0.046, 1.801, 17.477], [7.914, 0.655, 17.214], [4.955, -0.555, 23.61], [10.202, 2.296, 25.618], [8.45, 8.692, 25.196], [6.698, 2.298, 25.619], [1.453, 1.969, 23.806], [1.452, 3.442, 25.195], [8.345, 5.134, 21.262], [3.202, 2.297, 25.62], [7.052, 3.47, 21.539], [8.297, 8.749, 21.244], [6.699, 0.859, 24.095], [1.662, 4.032, 17.729], [0.032, 0.979, 21.974], [8.453, 3.443, 25.195], [4.819, -0.229, 21.522], [5.578, -0.381, 17.077], [1.382, -0.549, 21.387], [10.201, 0.856, 24.094], [4.951, 4.694, 23.609], [3.639, 6.156, 21.971], [8.247, 7.15, 20.252], [1.532, 7.585, 16.309], [10.164, 9.673, 17.266], [0.048, 7.407, 13.773], [4.206, 4.64, 17.411], [10.337, 7.421, 18.648], [2.886, 3.92, 15.677], [1.574, 4.799, 20.257], [5.821, 8.636, 21.013], [9.7, 5.281, 19.554], [8.422, 1.812, 21.286], [2.437, 5.961, 14.311], [5.96, 4.384, 18.158], [6.657, 0.62, 21.965], [4.146, 0.41, 17.826], [4.681, 7.937, 18.44], [1.437, 2.368, 15.538], [3.686, 2.105, 17.588], [4.389, 0.29, 19.581], [5.989, 8.071, 17.187], [2.924, 0.934, 21.996], [9.264, 0.429, 18.18], [6.511, 6.162, 17.4], [7.743, 8.278, 17.658], [0.507, 6.591, 15.191], [6.653, 3.313, 17.044], [5.529, 7.885, 15.555], [0.481, 4.661, 15.162], [10.273, 3.07, 15.996], [8.55, -0.345, 19.869]]}, "run_times": ["melt and quench of 2 cells with the learned potential PET-MAD, 64 runs (174 atoms): 2,205 to 5,605 s each on 4 vCPUs (AMD EPYC, Intel Xeon).", "r²SCAN relaxation, 128 runs (174 atoms): 479 to 16,549 s each on 16 vCPUs (AMD EPYC, Intel Xeon).", "HSE06 single point, 4 runs (174 atoms): 662 to 1,140 s each on 16 vCPUs (AMD EPYC, Intel Xeon)."]}